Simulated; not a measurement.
{"fragment": "CHCHCH", "formula": "C3H3", "face": "Ni(111)", "about": "Part of a network of reactions for the thermal atomic layer deposition of Ni on itself. The slab was cut from the crystal at rev-vdW-DF2's lattice (a = 3.497 Å), and is 6.1 Å thick, with its lowest 50% of atoms held. It's a magnet in rev-vdW-DF2, with up to 0.7 μB on an atom, and the learned potentials that proposed its structures take no spin. In rev-vdW-DF2's tests of this slab with Cl, CO and an adatom, a finer k-mesh than the energies' moved an energy of adsorption by up to 0.01 eV (0.8%), a wider cell (where the site was the same) by 0.007 eV (0.4%), and more held layers by 0.01 eV (0.6%), where the percentages are of those energies' mean size. r²SCAN+rVV10 makes the clean slab a stronger magnet than rev-vdW-DF2 does (0.81 μB an atom against 0.65), and can stand apart on it: counted from CH₄ and H₂, it puts a C atom 0.48 eV higher, against at most 0.13 on the pure metals without spin.", "method": "Plane-wave PAW DFT. rev-vdW-DF2 made the structures and vibrations, from starts that learned potentials proposed, and r²SCAN+rVV10, optB88-vdW and RPBE are single points on those structures. optB88-vdW is close kin to rev-vdW-DF2, so their agreement shows little, and RPBE has no dispersion, so it binds large fragments too weakly. A star marks what is adsorbed. Each fragment is alone in its cell on a clean face, where a film that grows is crowded and rough. Energies are electronic, with no zero-point energy unless they say so. The slab is Ni64, with its lowest 32 atoms held, in a cell of 0.85 nm² by 22.5 Å, with a dipole correction. Its k-mesh is 2×2 shifted for structures and 3×3 shifted for energies, which are extrapolated from a Gaussian smearing of 0.2 eV. Each energy had a search for lower electronic states. rev-vdW-DF2's also tested for a magnet, and the other methods have spin only where it found one. Free molecules and solids were relaxed in rev-vdW-DF2 too, in cells and meshes of their own, and each method has one cutoff for them and the slab. Atoms count as bonded within 1.22 times the sum of their covalent radii plus 0.1 Å, and hollows of different stacking aren't told apart. Wavenumbers are with the slab held still, so by the reduced mass the stretch of a bond to one of its atoms is too low, by up to about half where that atom is much the lighter.", "search": "The learned potential PET-MAD relaxed 112 starts, which were made by docking it at random sites. It then tried 64 changes to the lowest. Another learned potential relaxed 144 more starts. DFT relaxed 5 of the proposed structures.", "known_errors": ["Against 9 binding energies of H, O and small molecules on Ru, Rh and Ir, derived from measurements, the mean absolute error was 0.33 eV (29% of the mean size) in rev-vdW-DF2, 0.49 (43%) in r²SCAN+rVV10, 0.33 (29%) in optB88-vdW and 0.29 (25%) in RPBE. In rev-vdW-DF2, all of them were too strong. RPBE's error is mostly that of NH₃ and two alkanes, which it binds too weakly or not at all. In rev-vdW-DF2, 7 differences between them of over 0.2 eV (0.61 on average) were 25% off, and 100% had the right sign. So rev-vdW-DF2 missed our pass mark (0.2 eV and 25%, with differences under 50% off and 85% right in sign). Trends between faces are barely tested. No measured case had a halogen, a precursor or a large ligand, or was on Mo or a compound.", "A random 75 early fragments were searched again, about three times as hard and from another seed. In rev-vdW-DF2 that found a state over 0.1 eV lower (3% of a mean formation energy) in 6 of them, by at most 0.8 eV. The larger ones among them had had about 50 to 65 starts on PET-MAD, where later ones have 112."], "first_starts_that_became_something_else_on_PET-MAD": {"CHCCH* + H*": 6, "cyclo[CHCHCH]*": 1}, "formation_energy_eV": {"reaction": "3 CH4(g) → CHCHCH* + 4.5 H2(g)", "rev-vdW-DF2": 2.96, "r²SCAN+rVV10": 3.31, "optB88-vdW": 3.05, "RPBE": 4.22, "range": "1.26 eV, 37% of their mean size (0.35 eV without RPBE)", "signs": "agree"}, "in_rev-vdW-DF2": {"bonded": "C to 3 Ni (×2); C to 1 Ni", "bonds_to_the_slab_Å": {"C1–Ni(s)": [1.89, 2.06, 2.1], "C3–Ni(s)": [2.08], "C5–Ni(s)": [1.89, 2.05, 2.1]}, "own_bonds_Å": {"C1–H2": 1.11, "C1–C3": 1.43, "C3–H4": 1.1, "C3–C5": 1.43, "C5–H6": 1.11}, "bader_charge_e": -0.66, "bader_charges_e": {"C1": -0.36, "H2": 0.05, "C3": -0.07, "H4": 0.05, "C5": -0.37, "H6": 0.05}, "work_function_eV": {"clean": 5.33, "with_it": 4.73}, "d_band_centre_of_the_bonded_atoms_when_clean_eV": -1.46, "moment_of_the_cell_μB": {"clean": 41.45, "with_it": 39.55}, "largest_move_of_a_slab_atom_Å": 0.15, "wavenumbers_cm-1": "174 234 238 342 416 441 550 640 698 887 986 1034 1154 1215 1331 2834 2840 2982", "poses_and_their_eV_above_it_on_the_structures_mesh": [["C to 3 Ni (×2); C to 1 Ni", 0.0], ["C to 3 Ni (×2); C to 1 Ni", 0.11], ["C to 3 Ni (×3)", 0.29], ["C to 3 Ni (×3)", 0.34]], "structure_Å": "C1 0.00 0.00 1.45; H2 -0.88 0.23 2.08; C3 1.25 0.33 2.05; H4 1.25 0.90 2.99; C5 2.51 0.01 1.45; H6 3.39 0.25 2.08; Ni(s) 1.25 1.00 0.09; Ni(s) -0.03 -1.28 0.06; Ni(s) -1.23 0.89 0.06; Ni(s) 2.52 -1.28 0.06; Ni(s) 3.73 0.89 0.06"}, "run_times": ["a search for a fragment's poses with the learned potential PET-MAD (70 atoms): 432 s on 16 vCPUs (Intel Xeon).", "relaxations with a learned potential, and not DFT (70 atoms): 20 s on one shared H100.", "rev-vdW-DF2 relaxation of a slab, 6 runs (64 to 70 atoms): 78 to 454 s each on 16 vCPUs (AMD EPYC, Intel Xeon).", "rev-vdW-DF2 single point on a slab, with a search for lower electronic states, 3 runs (64 to 70 atoms): 145 to 190 s each on 16 vCPUs (AMD EPYC, Intel Xeon).", "r²SCAN+rVV10 single point on a slab, with a search for lower electronic states, 2 runs (64 to 70 atoms): 406 to 550 s each on 16 vCPUs (AMD EPYC, Intel Xeon).", "optB88-vdW single point on a slab, with a search for lower electronic states, 2 runs (64 to 70 atoms): 158 to 197 s each on 16 vCPUs (AMD EPYC).", "RPBE single point on a slab, with a search for lower electronic states, 2 runs (64 to 70 atoms): 245 to 316 s each on 16 vCPUs (Intel Xeon).", "rev-vdW-DF2 force constants of an adsorbate by finite differences in the DFT code (70 atoms): 822 s on 16 vCPUs (AMD EPYC)."]}